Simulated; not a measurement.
{"formula": "Ti2MnIr2AuAl2", "space_group": "P-4m2", "property": "relaxed structure and formation energy", "method": {"name": "r²SCAN", "program": "dft", "known_error": "On alloys and other crystals with few anions or none in our tests, it missed measured formation enthalpies by 0.05 eV per atom and volumes by 1.5% on average. Its competing phases and elements may have used any of our builds. Put on one zero, their energies agreed within 0.13 meV per atom in nine of ten, but about one magnetic run in fifty ended in another state."}, "notes": ["A learned potential took the relaxation's first steps, and DFT finished it. No distortion of lower symmetry was looked for, except any that an order of spins or orbitals brings, so the crystal may be unstable against one.", "The values with spin–orbit coupling rest on a further run, with no atom moved. All the others leave it out.", "The hull is built from a list of measured and predicted phases of these elements, in the same method. Most of those were relaxed by a learned potential and then loosely by DFT, which in a few left the potential's cell as it was.", "In our tests the cohesive energies of 22 transition metals missed by 0.4 eV per atom on average, and a compound carries its elements' errors in proportion.", "The states at the Fermi level are averaged over about 0.1 eV.", "A label such as Ir1 counts that element's sites, in the structure's order.", "Our list of phases has no other structure of this formula, so none was compared."], "structure": {"cell": {"a": 4.271, "c": 6.255}, "sites": [["Ti", "2g", 0, 0.5, 0.2319], ["Mn", "1a", 0, 0, 0], ["Ir", "1b", 0.5, 0.5, 0], ["Ir", "1d", 0, 0, 0.5], ["Au", "1c", 0.5, 0.5, 0.5], ["Al", "2g", 0, 0.5, 0.7601]], "relaxed_in": "r²SCAN", "before_relaxation": {"source": "a calculated one from the Open Quantum Materials Database", "space_group": "P-4m2", "cell": {"a": 4.287, "c": 6.3}, "sites": [["Ti", "2g", 0, 0.5, 0.2298], ["Mn", "1a", 0, 0, 0], ["Ir", "1b", 0.5, 0.5, 0], ["Ir", "1d", 0, 0, 0.5], ["Au", "1c", 0.5, 0.5, 0.5], ["Al", "2g", 0, 0.5, 0.7584]]}}, "values": {"formation_energy_eV_per_atom": -0.731, "energy_above_hull_meV_per_atom": 80, "cohesive_energy_eV_per_atom": 5.41, "band_gap_eV": 0.0, "states_at_fermi_level_per_eV_per_atom": 0.3, "unenhanced_sommerfeld_coefficient_mJ_per_K2_per_mol_of_atoms": 0.7, "density_g_per_cm3": 11.44, "volume_Å3_per_atom": 14.26, "magnetic_order": "none", "formation_energy_with_spin_orbit_eV_per_atom": -0.732, "band_gap_with_spin_orbit_eV": 0.0, "states_at_fermi_level_with_spin_orbit_per_eV_per_atom": 0.3, "dimensions_of_bonding": 3, "is_polar": false, "nearest_neighbours_Å": {"Ti–Ir": 2.58, "Ti–Mn": 2.58, "Ir–Al": 2.61, "Mn–Al": 2.61, "Au–Al": 2.68}, "neighbours": {"Ti": "2 Mn at 2.58 Å, 4 Ir (2 at 2.58 and 2 at 2.72 Å), 2 Au at 2.72 Å and 5 Al (1 at 2.95 and 4 at 3.02 Å)", "Mn": "4 Ti at 2.58 Å, 4 Al at 2.61 Å and 4 Ir at 3.02 Å", "Ir1": "4 Ti at 2.58 Å, 4 Al at 2.61 Å and 4 Mn at 3.02 Å", "Ir2": "4 Al at 2.68 Å, 4 Ti at 2.72 Å and 4 Au at 3.02 Å", "Au": "4 Al at 2.68 Å, 4 Ti at 2.72 Å and 4 Ir at 3.02 Å", "Al": "2 Mn at 2.61 Å, 4 Ir (2 at 2.61 and 2 at 2.68 Å), 2 Au at 2.68 Å and 5 Ti (1 at 2.95 and 4 at 3.02 Å)"}, "lowest_mixture_of_other_formulas": [{"formula": "Ir2TiAl", "space_group": "I4/mmm", "share_of_atoms": 0.285, "formation_energy_eV_per_atom": -1.078, "structure_is_from": "OQMD"}, {"formula": "Ti8Ir7Al15", "space_group": "Imm2", "share_of_atoms": 0.243, "formation_energy_eV_per_atom": -0.896, "structure_is_by_analogy": true}, {"formula": "Ti13Ir8Al9", "space_group": "R3m", "share_of_atoms": 0.191, "formation_energy_eV_per_atom": -0.921, "structure_is_by_analogy": true}, {"formula": "Mn2Au", "space_group": "I4/mmm", "share_of_atoms": 0.188, "formation_energy_eV_per_atom": -0.344, "structure_is_from": "the Materials Project"}, {"formula": "TiAu2", "space_group": "Cmcm", "share_of_atoms": 0.094, "formation_energy_eV_per_atom": -0.489, "structure_is_from": "our own calculations"}], "energy_above_that_mixture_meV_per_atom": 80}, "notes_on_the_results": {"notes": ["The formation energy is relative to ω-Ti (lower in r²SCAN than its usual form), antiferromagnetic δ-Mn (lower in r²SCAN than its usual form), fcc Ir, fcc Au and fcc Al.", "This is the lowest state found from six collinear starts. With the two compared states relaxed and with the full k-points, this state lies 247 meV per Mn below parallel spins.", "Its electrons could fill whole bands, but these overlap the next by at least 1.31 eV."]}, "run_times": {"relaxation_and_ground_state": ["The learned potential PET-OMat, first guess at the structure, which DFT may not use (8 atoms): 9 s on 4 vCPUs (AMD EPYC).", "r²SCAN single point, 13 runs: from 11 s (8 atoms, 392 k-points, light settings) to 38 s (16 atoms, 196 k-points, spin-polarised, light settings) on 4 vCPUs (AMD EPYC), summing to 4.9 min.", "r²SCAN single point, 8 runs (16 atoms, spin-polarised): from 9 s (200 k-points, light settings) to 23 s (360 k-points) on 16 vCPUs (AMD EPYC), summing to 2.1 min.", "r²SCAN relaxation (8 atoms, 360 k-points, 5 steps): 21 s on 4 vCPUs (AMD EPYC).", "r²SCAN relaxation, 2 runs (spin-polarised): 14 s (8 atoms, 294 k-points, 7 steps) and 36 s (16 atoms, 150 k-points, 8 steps) on 16 vCPUs (AMD EPYC).", "r²SCAN single point, 4 runs (8 atoms, spin-polarised, light settings): from 49 s (392 k-points) to 55 s (500 k-points) on 4 vCPUs (AMD EPYC), summing to 3.5 min.", "r²SCAN single point with band energies (8 atoms, 392 k-points, bands at 186 k-points): 21 s on 4 vCPUs (AMD EPYC).", "r²SCAN single point with density of states (8 atoms, 245 k-points, 1,960-point k-mesh for the density of states): 13 s on 4 vCPUs (AMD EPYC).", "r²SCAN+SOC single point with density of states (8 atoms, 245 k-points, 1,960-point k-mesh for the density of states): 24 s on 16 vCPUs (AMD EPYC).", "Together these used 92 vCPU-minutes."]}}